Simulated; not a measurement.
{"property": "binding energies and charge levels of a defect pair", "host": "monoclinic ZrO₂", "formula": "ZrO2", "space_group": "P2_1/c", "defect": "Ge on a site of Zr next to N on a site of O", "symbol": "Ge_Zr–N_O", "method": "The defects' values and the gaps are calculated by DFT, and not measured. The main ones are the hybrid HSE06's, with PBE0's and r²SCAN's beside them where those were obtained. The program is the DFT code, a plane-wave PAW code, at 420 eV, with one mean-value k-point in each supercell. In every functional the cell is held at r²SCAN's lattice, and the host's sites and the distances between them are r²SCAN's. At each charge r²SCAN relaxed many starts in the small cell (sites, bonds made or broken, spins and random moves), and the best of those in the main cell. HSE06 then relaxed the best few at the charges that might be stable, with further starts where a carrier might settle on one atom. PBE0, whose gap is wider, relaxed HSE06's lowest states again. Charged cells have Kumagai and Oba's correction (Phys. Rev. B 89, 195205), by our own code, with the static permittivity. Band edges are the perfect crystal's in the same functional, a hybrid's from a coarse mesh plus r²SCAN's change to a fine one, and they aren't shifted to the measured gap. As a check of the size, r²SCAN's lowest structures were relaxed again in the large cell. There is no spin–orbit coupling, dispersion term or vibrational energy. Each run's spin is collinear and fixed. Open shells with no net spin were tried only on dangling bonds in a covalent crystal, or where some moments had turned over by themselves. Holes on separate anions were mostly tried only with parallel spins, so their net spin is undecided.", "known_error": "Against 60 measured levels of pairs, most of them in Si and none a deep one in an oxide, this method's HSE06 missed by 0.09 eV on average and by at most 0.42, so close levels or spins may be in the wrong order, and 14 of the 60 came out metastable or at or beyond a band's edge. Against 18 measured binding energies HSE06 missed by 0.21 eV on average and by at most 0.74, nearly always binding too strongly. Other functionals' values weren't checked against measurements. Levels in wide-gap oxides and nitrides are probably less sure, since they move with the share of exact exchange. The large cell moved about 95% of r²SCAN's levels and bindings by 0.09 eV or less, though it tends to move a layered host's further. Searching 61 defects again, with three times the random moves, found a lower state in HSE06 for 5 of them, by 0.2 to 0.5 eV, and at 7 of 183 stable charges.", "definitions": "The two parts are nearest neighbours of their kinds of site, except where an atom has left its site and joins them, and an interstitial lies beside its partner or on an atom beside it. A binding energy is the separate parts' energy less the pair's, so it's positive where they attract. At a fixed charge the parts share it in the cheapest way that their counted states allow, which may leave a hole (h⁺) or an electron (e⁻) to the crystal. At a given Fermi level each has its own stable charge, and electrons come and go at that level. A neutral defect is the lowest of its neutral state and its charged ones with their carriers given to the crystal, at the band's edge or self-trapped. Each charge has the lowest sites, shape and spin that were found for it, so a level may join states on unlike sites. Levels are thermodynamic. Stable charges, structures and unlabelled values are HSE06's. A level at or just beyond an edge is of a localised state, and may lie inside the real gap, above all where HSE06's is too narrow. Another functional's values are for the same charges, from its own valence band, and may lie outside its own gap. They're left out where no such state was obtained in it, or its lowest isn't counted. A state isn't counted if a carrier has over 30% of its weight spread on the far half of the atoms, so shallow, hydrogen-like levels are missing, and such a donor or acceptor shows as charged across the gap. Nor is one in which the host breaks down at an extreme charge, by joining its anions with more holes than the parts bring or by further atoms leaving their sites, though most that have a milder charge's shape do count, as do most pairs with v_O at +2. Such states weren't searched in full. A state's energy is its cell's less the perfect cell's, with its electrons exchanged at the valence band's top and no reservoir for its atoms. Its nearest atoms are in Å from its middle. An atom's moment is the spin in its share of the cell, which can be a neighbour's dangling bond's. A small v is a vacancy.", "notes_with_values_in_HSE06_unless_they_name_another_method": ["Some of these results are doubtful; see the notes after them."], "band_gap_eV": {"HSE06": 5.21, "PBE0": 5.97, "r2SCAN": 4.16}, "binding_energies": {"at_fixed_charge": [{"reaction": "Ge_Zr(+1) + N_O(+5) + h⁺ → Ge_Zr–N_O(+7)", "binding_eV": {"HSE06": 1.65}}, {"reaction": "Ge_Zr(0) + N_O(+5) → Ge_Zr–N_O(+5)", "binding_eV": {"HSE06": 1.61, "PBE0": 1.61, "r2SCAN": 1.53, "r2SCAN_in_the_large_cell": 1.54}}, {"reaction": "Ge_Zr(0) + N_O(+4) → Ge_Zr–N_O(+4)", "binding_eV": {"HSE06": 1.66, "PBE0": 1.67, "r2SCAN": 1.55, "r2SCAN_in_the_large_cell": 1.57}}, {"reaction": "Ge_Zr(0) + N_O(+3) → Ge_Zr–N_O(+3)", "binding_eV": {"HSE06": 2.25, "PBE0": 2.26, "r2SCAN": 2.05, "r2SCAN_in_the_large_cell": 2.04}}, {"reaction": "Ge_Zr(0) + N_O(+1) → Ge_Zr–N_O(+1)", "binding_eV": {"HSE06": 1.29, "PBE0": 1.3, "r2SCAN": 1.3, "r2SCAN_in_the_large_cell": 1.27}}, {"reaction": "Ge_Zr(0) + N_O(-1) → Ge_Zr–N_O(-1)", "binding_eV": {"HSE06": 0.41, "PBE0": 0.42, "r2SCAN": 0.37, "r2SCAN_in_the_large_cell": 0.38}}, {"reaction": "Ge_Zr(-2) + N_O(-1) → Ge_Zr–N_O(-3)", "binding_eV": {"HSE06": -0.59, "PBE0": -0.6, "r2SCAN": -0.57, "r2SCAN_in_the_large_cell": -0.58}}], "by_fermi_level_in_HSE06": [{"fermi_level": "the host's own trapped hole's", "reaction": "Ge_Zr(+1) + N_O(+5) → Ge_Zr–N_O(+7) + e⁻", "binding_eV": {"HSE06": 1.65}}, {"fermi_level": "mid-gap", "reaction": "Ge_Zr(0) + N_O(-1) → Ge_Zr–N_O(-1)", "binding_eV": {"HSE06": 0.41}}, {"fermi_level": "the conduction band's bottom", "reaction": "Ge_Zr(-2) + N_O(-1) → Ge_Zr–N_O(-3)", "binding_eV": {"HSE06": -0.59}}], "between_neutral_defects_in_HSE06": {"binding_eV": {"HSE06": 0.74}, "with_their_carriers_in_the_crystal": []}, "further_apart_in_r2SCAN": {"charge": -1, "about": "Some pairings beyond nearest neighbours, on the nearest pair's kinds of site, each relaxed once at its spin, with no search. A negative energy means that it's bound more strongly.", "pairings": [{"sites_apart_Å": 3.88, "energy_above_the_nearest_pair_eV": {"r2SCAN": 0.33}}, {"sites_apart_Å": 4.05, "energy_above_the_nearest_pair_eV": {"r2SCAN": 0.47}}, {"sites_apart_Å": 4.27, "energy_above_the_nearest_pair_eV": {"r2SCAN": 0.3}}, {"sites_apart_Å": 4.4, "energy_above_the_nearest_pair_eV": {"r2SCAN": 0.36}}, {"sites_apart_Å": 4.47, "energy_above_the_nearest_pair_eV": {"r2SCAN": 0.46}}, {"sites_apart_Å": 4.52, "energy_above_the_nearest_pair_eV": {"r2SCAN": 0.28}}, {"sites_apart_Å": 4.63, "energy_above_the_nearest_pair_eV": {"r2SCAN": 0.3}}, {"sites_apart_Å": 4.94, "energy_above_the_nearest_pair_eV": {"r2SCAN": 0.37}}]}}, "stable_charges_in_HSE06": [7, 5, 4, 3, 1, -1, -3], "charge_transition_levels": [{"transition": "(+7/+5)", "above_valence_band_eV": {"HSE06": 0.4, "PBE0": 0.77, "r2SCAN": -0.44, "r2SCAN_in_the_large_cell": -0.49}, "below_conduction_band_in_HSE06_eV": 4.81}, {"transition": "(+5/+4)", "above_valence_band_eV": {"HSE06": 0.79, "PBE0": 1.16, "r2SCAN": 0.1, "r2SCAN_in_the_large_cell": 0.09}, "below_conduction_band_in_HSE06_eV": 4.42}, {"transition": "(+4/+3)", "above_valence_band_eV": {"HSE06": 1.06, "PBE0": 1.42, "r2SCAN": 0.29, "r2SCAN_in_the_large_cell": 0.31}, "below_conduction_band_in_HSE06_eV": 4.15}, {"transition": "(+3/+1)", "above_valence_band_eV": {"HSE06": 2.11, "PBE0": 2.49, "r2SCAN": 1.28, "r2SCAN_in_the_large_cell": 1.27}, "below_conduction_band_in_HSE06_eV": 3.1}, {"transition": "(+1/-1)", "above_valence_band_eV": {"HSE06": 2.19, "PBE0": 2.57, "r2SCAN": 1.42, "r2SCAN_in_the_large_cell": 1.42}, "below_conduction_band_in_HSE06_eV": 3.02}, {"transition": "(-1/-3)", "above_valence_band_eV": {"HSE06": 4.21, "PBE0": 4.6, "r2SCAN": 3.51, "r2SCAN_in_the_large_cell": 3.53}, "below_conduction_band_in_HSE06_eV": 1.0}], "levels_of_metastable_charges_between": [{"transition": "(+7/+6)", "above_valence_band_eV": {"HSE06": 1.12}, "below_conduction_band_in_HSE06_eV": 4.08}, {"transition": "(+3/+2)", "above_valence_band_eV": {"HSE06": 2.4, "r2SCAN": 1.49}, "below_conduction_band_in_HSE06_eV": 2.81}, {"transition": "(+2/+1)", "above_valence_band_eV": {"HSE06": 1.81, "r2SCAN": 1.06}, "below_conduction_band_in_HSE06_eV": 3.39}, {"transition": "(+1/0)", "above_valence_band_eV": {"HSE06": 2.53, "r2SCAN": 1.62}, "below_conduction_band_in_HSE06_eV": 2.68}, {"transition": "(0/-1)", "above_valence_band_eV": {"HSE06": 1.85, "r2SCAN": 1.23}, "below_conduction_band_in_HSE06_eV": 3.35}, {"transition": "(-1/-2)", "above_valence_band_eV": {"HSE06": 4.42, "r2SCAN": 3.66}, "below_conduction_band_in_HSE06_eV": 0.79}, {"transition": "(-2/-3)", "above_valence_band_eV": {"HSE06": 3.99, "r2SCAN": 3.36}, "below_conduction_band_in_HSE06_eV": 1.21}], "parts_alone": {"Ge_Zr": {"stable_charges_in_HSE06": [1, 0, -2], "charge_transition_levels": [{"transition": "(+1/0)", "above_valence_band_eV": {"HSE06": 0.58, "PBE0": 0.96, "r2SCAN": 0.04, "r2SCAN_in_the_large_cell": 0.03}, "below_conduction_band_in_HSE06_eV": 4.63}, {"transition": "(0/-2)", "above_valence_band_eV": {"HSE06": 3.71, "PBE0": 4.09, "r2SCAN": 3.04, "r2SCAN_in_the_large_cell": 3.05}, "below_conduction_band_in_HSE06_eV": 1.5}], "levels_of_metastable_charges_between": [{"transition": "(0/-1)", "above_valence_band_eV": {"HSE06": 3.96, "PBE0": 4.35, "r2SCAN": 3.24, "r2SCAN_in_the_large_cell": 3.25}, "below_conduction_band_in_HSE06_eV": 1.25}, {"transition": "(-1/-2)", "above_valence_band_eV": {"HSE06": 3.46, "PBE0": 3.84, "r2SCAN": 2.84, "r2SCAN_in_the_large_cell": 2.84}, "below_conduction_band_in_HSE06_eV": 1.75}]}, "N_O": {"stable_charges_in_HSE06": [5, 4, 2, -1], "charge_transition_levels": [{"transition": "(+5/+4)", "above_valence_band_eV": {"HSE06": 0.85, "PBE0": 1.22, "r2SCAN": 0.12, "r2SCAN_in_the_large_cell": 0.12}, "below_conduction_band_in_HSE06_eV": 4.36}, {"transition": "(+4/+2)", "above_valence_band_eV": {"HSE06": 1.48, "PBE0": 1.86, "r2SCAN": 0.67, "r2SCAN_in_the_large_cell": 0.66}, "below_conduction_band_in_HSE06_eV": 3.73}, {"transition": "(+2/-1)", "above_valence_band_eV": {"HSE06": 1.81, "PBE0": 2.2, "r2SCAN": 1.06, "r2SCAN_in_the_large_cell": 1.06}, "below_conduction_band_in_HSE06_eV": 3.4}], "levels_of_metastable_charges_between": [{"transition": "(+4/+3)", "above_valence_band_eV": {"HSE06": 1.65, "PBE0": 2.02, "r2SCAN": 0.79, "r2SCAN_in_the_large_cell": 0.78}, "below_conduction_band_in_HSE06_eV": 3.56}, {"transition": "(+3/+2)", "above_valence_band_eV": {"HSE06": 1.32, "PBE0": 1.7, "r2SCAN": 0.56, "r2SCAN_in_the_large_cell": 0.54}, "below_conduction_band_in_HSE06_eV": 3.89}, {"transition": "(+2/+1)", "above_valence_band_eV": {"HSE06": 1.93, "PBE0": 2.33, "r2SCAN": 1.24, "r2SCAN_in_the_large_cell": 1.23}, "below_conduction_band_in_HSE06_eV": 3.27}, {"transition": "(+1/0)", "above_valence_band_eV": {"HSE06": 1.98, "PBE0": 2.35, "r2SCAN": 1.06, "r2SCAN_in_the_large_cell": 1.08}, "below_conduction_band_in_HSE06_eV": 3.22}, {"transition": "(0/-1)", "above_valence_band_eV": {"HSE06": 1.52, "PBE0": 1.91, "r2SCAN": 0.86, "r2SCAN_in_the_large_cell": 0.87}, "below_conduction_band_in_HSE06_eV": 3.69}]}}, "states": [{"method": "HSE06", "charge": 7, "stable_for_fermi_levels_eV": [0.0, 0.4], "net_spin_μB": 0, "structure": "One O lies between the sites, with 1 N at 1.24 Å, 2 O at 2.14 Å and 1 Zr at 2.31 Å. One Ge lies between the sites, with 4 O at 1.71 to 1.80 Å. One N lies between the sites, with 3 O at 1.23 to 1.24 Å. A 4-fold site of O is empty, 1.22 Å from the O, 3.55 Å from the Ge and 1.94 Å from the N. A 7-fold site of Zr is empty, 1.46 Å from the O, 1.71 Å from the Ge and 1.27 Å from the N. A 4-fold site of O is empty, 1.56 Å from the O, 3.49 Å from the Ge and 2.28 Å from the N. Of the host's other atoms, these have drawn apart: Zr–O from 2.07 to 2.82 Å.", "energy_eV": {"HSE06": 73.503}, "of_which_Kumagai_Oba_correction_eV": 3.153, "nearest_atoms": ["O 0.47 -0.59 -0.02", "Ge -0.87 2.14 -0.05", "N -0.72 -0.78 -0.29", "O -1.54 -0.99 0.61", "O -1.11 -0.69 -1.46", "O -2.37 1.40 -0.40", "O 0.13 1.89 1.37", "O 0.38 2.10 -1.28", "O -1.53 3.77 0.36", "Zr 1.90 -2.37 0.40", "Zr 1.38 1.01 3.13", "Zr 2.22 1.01 -2.35", "O 0.69 -3.06 -1.32", "O 1.39 -0.58 -3.52", "Zr -1.10 -1.92 2.74", "O 0.22 -0.66 4.01", "O 0.13 -3.10 1.38", "Zr -0.05 -2.01 -3.00", "O 3.30 -0.97 0.68", "O -2.68 2.41 2.16", "O 3.75 -0.25 -1.95", "O 2.97 -0.20 3.27", "Zr 1.86 3.19 0.38", "O 2.83 1.62 -0.45", "Zr -3.67 3.10 0.38"], "next_state_found": {"method": "HSE06", "higher_by_eV": {"HSE06": 0.05}, "net_spin_μB": 0, "structure": "One O lies between the sites, with 1 N at 1.24 Å, 4 O at 2.12 to 2.67 Å, 1 Zr at 2.30 Å and 1 Ge at 2.61 Å. One O lies between the sites, with 1 N at 1.22 Å, 4 O at 2.12 to 2.67 Å and 2 Zr at 2.47 to 2.48 Å. One Ge lies between the sites, with 5 O at 1.80 to 1.89 Å and 2 Zr at 2.80 to 2.87 Å. One N lies between the sites, with 3 O at 1.22 to 1.24 Å. A 3-fold site of O is empty, 1.00 Å from the O, 1.56 Å from the O and 3.22 Å from the Ge. A 3-fold site of O is empty, 3.56 Å from the O, 1.65 Å from the O and 4.50 Å from the Ge. A 7-fold site of Zr is empty, 1.38 Å from the O, 2.48 Å from the O and 1.37 Å from the Ge. A 3-fold site of O is empty, 1.66 Å from the O, 3.66 Å from the O and 3.06 Å from the Ge."}}, {"method": "HSE06", "charge": 6, "stable_for_fermi_levels_eV": null, "net_spin_μB": 1, "structure": "One O lies between the sites, with 1 N at 1.31 Å, 1 Zr at 2.21 Å and 3 O at 2.23 to 2.76 Å. One Ge lies between the sites, with 4 O at 1.71 to 1.83 Å. One N lies between the sites, with 3 O at 1.30 to 1.32 Å. A 4-fold site of O is empty, 1.02 Å from the O, 3.49 Å from the Ge and 1.92 Å from the N. A 7-fold site of Zr is empty, 1.56 Å from the O, 1.63 Å from the Ge and 1.04 Å from the N. A 4-fold site of O is empty, 1.73 Å from the O, 3.41 Å from the Ge and 2.30 Å from the N. Its largest moments, in μB, are 0.45 on N, 0.17 on O, 0.15 on O and 0.12 on O.", "energy_eV": {"HSE06": 74.627}, "of_which_Kumagai_Oba_correction_eV": 2.164}, {"method": "HSE06", "charge": 5, "stable_for_fermi_levels_eV": [0.4, 0.79], "net_spin_μB": 0, "structure": "One Ge lies between the sites, with 5 O at 1.82 to 1.94 Å, 1 N at 2.10 Å and 1 Zr at 2.85 Å. One N lies 0.91 Å from a 7-fold site of Zr, with 2 O at 1.21 to 1.25 Å, 1 Ge at 2.10 Å and 1 Zr at 2.76 Å. A 3-fold site of O is empty, 3.03 Å from the Ge and 2.01 Å from the N. Those two atoms are 2.10 Å apart.", "energy_eV": {"HSE06": 74.299}, "of_which_Kumagai_Oba_correction_eV": 1.535, "nearest_atoms": ["Ge 1.47 0.64 0.04", "N -0.50 0.42 -0.65", "O -1.39 1.20 -0.39", "O -0.70 -0.27 -1.67", "O 1.02 1.91 1.26", "O 1.84 -0.70 -1.14", "O 1.36 -0.57 1.44", "O 1.36 1.95 -1.36", "O 3.30 1.28 -0.14", "Zr -0.14 -1.77 2.63", "Zr -2.92 -2.24 0.30", "O -1.89 -2.70 2.09", "O -1.48 -3.49 -0.44", "O -1.36 -0.22 3.16", "Zr -2.54 0.94 -2.44", "Zr 2.51 3.27 0.40", "Zr 2.95 0.88 -2.45", "O 0.86 -3.24 1.32", "O -3.34 -0.66 -1.07", "O -3.79 -0.62 1.53", "O -1.10 2.27 -2.95"], "next_state_found": {"method": "HSE06", "higher_by_eV": {"HSE06": 0.03}, "net_spin_μB": 0, "structure": "One Ge lies between the sites, with 5 O at 1.82 to 1.95 Å, 1 N at 2.12 Å and 1 Zr at 2.85 Å. One N lies 0.94 Å from a 7-fold site of Zr, with 2 O at 1.21 to 1.24 Å and 1 Ge at 2.12 Å. A 3-fold site of O is empty, 3.15 Å from the Ge and 2.03 Å from the N. Those two atoms are 2.12 Å apart."}}, {"method": "HSE06", "charge": 4, "stable_for_fermi_levels_eV": [0.79, 1.06], "net_spin_μB": 1, "structure": "One Ge lies 0.88 Å from a 7-fold site of Zr, with 4 O at 1.80 to 1.88 Å and 1 N at 1.91 Å. One N lies between the sites, with 2 O at 1.28 to 1.33 Å, 1 Ge at 1.91 Å and 1 Zr at 2.86 Å. A 3-fold site of O is empty, 2.78 Å from the Ge and 1.82 Å from the N. Those two atoms are 1.91 Å apart. Its largest moments, in μB, are 0.51 on N, 0.27 on O and 0.12 on O.", "energy_eV": {"HSE06": 75.091}, "of_which_Kumagai_Oba_correction_eV": 0.936, "nearest_atoms": ["Ge 1.44 -0.08 0.26", "N -0.30 -0.77 -0.13", "O -0.75 -1.60 0.72", "O -0.43 -1.11 -1.41", "O 1.39 1.21 1.51", "O 2.20 -1.33 -0.83", "O 1.66 1.21 -1.04", "O 1.73 -1.25 1.71", "O -3.18 1.32 -0.95", "Zr -2.45 2.55 0.70", "Zr -2.05 0.17 -2.20", "O -1.49 1.55 2.28", "O 3.93 0.82 -0.11", "O -0.70 1.57 -2.69", "O -0.61 3.39 0.81", "O -3.03 -1.38 -0.84", "Zr 2.94 2.49 0.60"], "next_state_found": {"method": "HSE06", "higher_by_eV": {"HSE06": 0.34}, "net_spin_μB": 1, "structure": "One Ge lies 0.84 Å from a 7-fold site of Zr, with 4 O at 1.79 to 1.89 Å and 1 N at 1.90 Å. One N lies between the sites, with 2 O at 1.29 to 1.33 Å, 1 Ge at 1.90 Å and 1 Zr at 2.70 Å. A 3-fold site of O is empty, 2.67 Å from the Ge and 1.71 Å from the N. Those two atoms are 1.90 Å apart. Its largest moments, in μB, are 0.48 on N, 0.23 on O and 0.19 on O."}}, {"method": "HSE06", "charge": 3, "stable_for_fermi_levels_eV": [1.06, 2.11], "net_spin_μB": 0, "structure": "One Ge lies 0.70 Å from a 7-fold site of Zr, with 4 O at 1.81 to 1.90 Å and 1 N at 1.88 Å. One N lies between the sites, with 2 O at 1.39 to 1.41 Å, 1 Ge at 1.88 Å and 1 Zr at 2.50 Å. A 3-fold site of O is empty, 2.62 Å from the Ge and 1.58 Å from the N. Those two atoms are 1.88 Å apart.", "energy_eV": {"HSE06": 76.148}, "of_which_Kumagai_Oba_correction_eV": 0.457, "nearest_atoms": ["Ge 1.39 -0.15 0.27", "N -0.37 -0.64 -0.17", "O -0.67 -1.65 0.73", "O -0.25 -1.19 -1.47", "O 1.50 1.15 1.53", "O 2.29 -1.37 -0.78", "O 1.80 1.18 -0.99", "O 1.81 -1.30 1.74", "O -3.07 1.27 -0.91", "Zr -1.84 0.07 -2.07", "Zr -2.32 2.47 0.72", "O -1.38 1.52 2.33", "O -0.56 1.53 -2.64", "O -0.48 3.33 0.84", "O -2.93 -1.45 -0.81", "O 4.13 0.82 -0.12"]}, {"method": "HSE06", "charge": 2, "stable_for_fermi_levels_eV": null, "net_spin_μB": 1, "structure": "One Ge lies 0.52 Å from a 7-fold site of Zr, with 4 O at 1.78 to 2.00 Å and 1 N at 1.91 Å. One N lies between the sites, with 1 O at 1.35 Å, 1 Ge at 1.91 Å and 1 Zr at 2.29 Å. A 3-fold site of O is empty, 2.47 Å from the Ge and 1.17 Å from the N. Those two atoms are 1.91 Å apart. Its largest moments, in μB, are 0.76 on N and 0.16 on O.", "energy_eV": {"HSE06": 78.548}, "of_which_Kumagai_Oba_correction_eV": 0.158}, {"method": "HSE06", "charge": 1, "stable_for_fermi_levels_eV": [2.11, 2.19], "net_spin_μB": 0, "structure": "One Ge lies 0.40 Å from a 7-fold site of Zr, with 4 O at 1.78 to 1.99 Å and 1 N at 1.88 Å. One N lies between the sites, with 1 O at 1.46 Å, 1 Ge at 1.88 Å and 2 Zr at 2.25 to 2.44 Å. A 3-fold site of O is empty, 2.35 Å from the Ge and 1.33 Å from the N. Those two atoms are 1.88 Å apart.", "energy_eV": {"HSE06": 80.363}, "of_which_Kumagai_Oba_correction_eV": -0.003, "nearest_atoms": ["Ge 0.30 1.16 -0.61", "N 0.50 -0.45 0.33", "O 1.57 -0.34 1.33", "O -1.33 1.88 -0.68", "O 1.39 2.27 -1.62", "O -0.31 0.17 -2.15", "O 1.06 2.21 0.91", "Zr -0.04 -1.41 2.30", "Zr -2.70 -1.90 -0.04", "Zr 2.52 -1.76 -0.08", "O -1.76 -2.40 1.78", "O 2.25 -0.43 -1.66", "O 1.04 -2.98 1.01", "O -1.33 -3.22 -0.75", "O -1.23 0.12 2.88", "O -3.17 -0.35 -1.39", "O -3.61 -0.27 1.21"], "next_state_found": {"method": "HSE06", "higher_by_eV": {"HSE06": 0.41}, "net_spin_μB": 0, "structure": "One O lies between the sites, with 1 N at 1.46 Å, 1 Ge at 1.86 Å, 2 Zr at 2.28 to 2.69 Å and 4 O at 2.64 to 2.82 Å. One Ge lies 0.48 Å from a 7-fold site of Zr, with 5 O at 1.78 to 1.94 Å. One N lies on a 4-fold site of O, with 1 O at 1.46 Å and 3 Zr at 2.10 to 2.22 Å. A 3-fold site of O is empty, 1.20 Å from the O, 2.42 Å from the Ge and 2.51 Å from the N."}}, {"method": "HSE06", "charge": 0, "stable_for_fermi_levels_eV": null, "net_spin_μB": 1, "structure": "One N lies on a 3-fold site of O, with 1 Ge at 1.93 Å, 2 Zr at 2.25 to 2.28 Å and 6 O at 2.68 to 2.90 Å. One Ge lies on a 7-fold site of Zr, with 5 O at 1.87 to 2.06 Å and 1 N at 1.93 Å. Those two atoms are 1.93 Å apart. Its largest moments, in μB, are 0.90 on N.", "energy_eV": {"HSE06": 82.893}, "of_which_Kumagai_Oba_correction_eV": 0}, {"method": "HSE06", "charge": -1, "stable_for_fermi_levels_eV": [2.19, 4.21], "net_spin_μB": 0, "structure": "One Ge lies 0.41 Å from a 7-fold site of Zr, with 3 O at 1.79 to 1.90 Å and 1 N at 1.86 Å. One N lies 0.32 Å from a 4-fold site of O, with 1 Ge at 1.86 Å, 3 Zr at 2.22 to 2.45 Å and 5 O at 2.67 to 2.87 Å. Those two atoms are 1.86 Å apart.", "energy_eV": {"HSE06": 84.746}, "of_which_Kumagai_Oba_correction_eV": 0.159, "nearest_atoms": ["Ge -0.48 -0.54 -0.58", "N 0.48 0.54 0.58", "O -1.94 0.44 -0.95", "O -1.24 -2.04 0.12", "O -0.77 -1.23 -2.32", "Zr 2.07 1.83 -0.29", "Zr 1.67 -0.31 2.32", "Zr -0.54 2.31 1.93", "O 1.10 0.97 -2.01", "O 2.84 1.23 1.63", "O 1.18 -1.99 1.18", "O 1.60 -1.88 -1.71", "O 0.14 0.87 3.35", "O 1.00 3.45 0.98"], "next_state_found": {"method": "HSE06", "higher_by_eV": {"HSE06": 0.03}, "net_spin_μB": 0, "structure": "One Ge lies on a 7-fold site of Zr, with 4 O at 1.86 to 2.10 Å and 1 N at 1.91 Å. One N lies 0.31 Å from a 4-fold site of O, with 1 Ge at 1.91 Å, 3 Zr at 2.19 to 2.45 Å and 5 O at 2.65 to 2.83 Å. Those two atoms are 1.91 Å apart."}}, {"method": "HSE06", "charge": -2, "stable_for_fermi_levels_eV": null, "net_spin_μB": 1, "structure": "One N lies on a 4-fold site of O, with 1 Ge at 1.91 Å, 3 Zr at 2.14 to 2.22 Å and 4 O at 2.62 to 2.76 Å. One Ge lies 0.46 Å from a 7-fold site of Zr, with 3 O at 1.86 to 2.37 Å and 1 N at 1.91 Å. Those two atoms are 1.91 Å apart. Its largest moments, in μB, are 0.45 on Ge and 0.10 on N.", "energy_eV": {"HSE06": 89.167}, "of_which_Kumagai_Oba_correction_eV": 0.451}, {"method": "HSE06", "charge": -3, "stable_for_fermi_levels_eV": [4.21, 5.21], "net_spin_μB": 0, "structure": "One N lies on a 4-fold site of O, with 1 Ge at 2.08 Å, 3 Zr at 2.09 to 2.18 Å and 3 O at 2.59 to 2.71 Å. One Ge lies 0.33 Å from a 7-fold site of Zr, with 5 O at 1.98 to 2.53 Å and 1 N at 2.08 Å. Those two atoms are 2.08 Å apart.", "energy_eV": {"HSE06": 93.161}, "of_which_Kumagai_Oba_correction_eV": 0.9, "nearest_atoms": ["N 0.60 0.69 -0.50", "Ge -0.60 -0.69 0.50", "O -2.32 0.27 0.33", "Zr -0.07 2.11 -1.87", "O -1.30 -1.57 -1.27", "Zr 2.09 -0.46 -1.45", "Zr 1.68 1.65 1.13", "O -1.76 -2.58 1.49", "O 0.24 0.72 2.31", "O 1.23 -2.18 -0.43", "O 2.98 0.22 0.40", "O 1.05 3.26 -0.24", "O 1.01 0.58 -3.17", "O 0.76 -2.12 2.55", "O -1.83 1.03 -2.24"], "next_state_found": {"method": "HSE06", "higher_by_eV": {"HSE06": 0.09}, "net_spin_μB": 0, "structure": "One Ge lies 0.34 Å from a 7-fold site of Zr, with 1 N at 1.88 Å and 2 O at 2.00 to 2.07 Å. One N lies on a 3-fold site of O, with 1 Ge at 1.88 Å and 2 Zr at 1.97 to 2.05 Å. Those two atoms are 1.89 Å apart."}}, {"method": "HSE06", "charge": -5, "stable_for_fermi_levels_eV": null, "net_spin_μB": 0, "structure": "One Ge lies 0.85 Å from a 7-fold site of Zr, with 2 O at 1.94 to 1.97 Å and 1 Zr at 2.83 Å. One N lies between the sites, with 3 Zr at 2.02 to 2.09 Å, 1 O at 2.44 Å and 1 Ge at 2.60 Å. A 3-fold site of O is empty, 1.39 Å from the Ge and 1.50 Å from the N. Those two atoms are 2.60 Å apart. Of the host's other atoms, these have drawn together: Zr–O from 3.75 to 2.84 Å.", "energy_eV": {"HSE06": 105.031}, "of_which_Kumagai_Oba_correction_eV": 2.096}], "search": {"charges_tried": [-5, -4, -3, -2, -1, 0, 1, 2, 3, 4, 5, 6, 7, 8], "r2SCAN_relaxations_in_the_small_cell": 840, "r2SCAN_relaxations_in_the_main_cell": 116, "HSE06_relaxations": 46}, "host_crystal": {"lattice": "relaxed in r²SCAN", "primitive_cell_Å": ["5.1540 0.0000 -0.0098", "0.0000 5.2256 0.0000", "-0.8618 0.0000 5.2606"], "atoms_Å": ["Zr 0.9036 0.2201 1.5249", "Zr 3.3885 5.0055 3.7259", "Zr 3.8195 2.8328 1.0956", "Zr 0.4727 2.3927 4.1552", "O -0.1904 3.8812 2.7459", "O 4.4826 1.3444 2.5049", "O 4.0516 1.2684 5.1352", "O 0.2405 3.9572 0.1156", "O 1.6574 0.8734 3.4432", "O 2.6348 4.3522 1.8076", "O 2.2039 3.4861 4.4379", "O 2.0883 1.7394 0.8129"], "static_permittivity_in_r2SCAN_xx_yy_zz": [22.5, 21.0, 16.8], "supercells": {"small": {"atoms": 72, "nearest_image_Å": 9.6}, "main": {"atoms": 144, "nearest_image_Å": 12.5, "matrix": [[-1, -2, -1], [1, -2, 1], [-2, 1, 1]], "k_point": [0.23, -0.23, 0.208]}, "large": {"atoms": 288, "nearest_image_Å": 16}}}, "notes_on_the_results": {"notes_with_values_in_HSE06_unless_they_name_another_method": ["Ge_Zr–N_O(+7) has more of the host's atoms off their sites than at -1, so its further carriers may be held by the rearranged host as much as by the defect.", "Ge_Zr–N_O(+7) has a charge correction of 3.2 eV, so its energy is less sure.", "Ge_Zr–N_O(+7) fits a point charge poorly, so its correction may be off by 0.3 eV, by a rough estimate.", "Ge_Zr–N_O(+5) has rearranged so that the N lies 0.91 Å from a site of Zr, so its binding and levels aren't those of a plain pair on nearest sites.", "N_O(+3) has another spin within 0.1 eV, so its spin is undecided.", "N_O(+3) has more of the host's atoms off their sites than at -1, so its further carriers may be held by the rearranged host as much as by the defect.", "In HSE06 the host traps a hole by itself, 0.17 eV from the band's edge, so a further one that a defect holds no more than 0.05 eV deeper isn't counted."]}, "run_times": ["search of many r²SCAN relaxations, four at a time, in the small cell, 16 runs (72 atoms): 644 to 2,204 s each on 16 vCPUs (AMD EPYC).", "r²SCAN relaxation, in the main cell, 125 runs: 39 to 279 s each on 8 vCPUs (AMD EPYC, Intel Xeon).", "HSE06 band edges, in the primitive cell (12 atoms): 15 s on 32 vCPUs (AMD EPYC).", "r²SCAN band edges, in the primitive cell, 2 runs (12 atoms): 4 to 33 s each on 32 vCPUs (AMD EPYC).", "HSE06 relaxation, in the main cell, 47 runs: 6 to 22 s each on one H100.", "r²SCAN relaxation, in the large cell, 8 runs: 4 to 10 s each on one H100.", "PBE0 relaxation, in the main cell, 8 runs: 5 to 10 s each on one H100.", "PBE0 band edges, in the primitive cell (12 atoms): 13 s on 32 vCPUs (AMD EPYC)."]}